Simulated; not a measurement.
{"subject": "Segregation of Ag in place of Ni to the (110) twin boundary of NiSi (MnP type)", "series": ["Guests in place of Ni at the (110) twin boundary of NiSi (MnP type), in which the guest changes", "Ag in place of Ni at the grain boundaries of NiSi (MnP type), in which the boundary changes"], "method": "Plane-wave PAW r²SCAN, at a cutoff of 480 eV, with no spin–orbit coupling, zero-point energy or entropy. The periodic cell has 144 sites and one guest for every 0.68 nm² of the boundary, 8.3 Å from its images. Its size is fixed, and its second boundary, whose atoms are held, is 12.5 Å away. The learned potential PET-MAD proposed forms at the boundary from 42 starts. r²SCAN relaxed 5 of those forms, mostly the likeliest to be lowest. The perfect crystal, in a cell of 96 sites, was searched likewise. Throughout, the perfect crystal included, the guest replaces one Ni atom. It may prefer another sort of site, which isn't compared here. A guest beside a vacancy wasn't tried, and a large one may lie lower there. Relaxations ran to 0.015 eV/Å, looser than the program's default, on 6 k-points with a Gaussian smearing of 0.25 eV. Each energy is a single point on 36 k-points, at a smearing of 0.15 eV, with a search for lower electronic states, extrapolated to no smearing. In those the program solves a few k-points and interpolates to the rest, which isn't its default, and the search's trials take a coarser mesh. The other cells' meshes are about as dense. The other methods are such single points on r²SCAN's lowest structures, scaled to their own volume of NiSi: PBEsol (360 eV, lengths × 0.9978) and RPBE (360 eV, lengths × 1.0162). Neighbours are an element's atoms up to 1.25 times as far as its nearest. A segregation energy is a form's energy less that of the guest's lowest form in the perfect crystal, so a negative one means that the boundary binds it. Whether the guest would dissolve or precipitate isn't tested.", "known_errors": "In our tests on 6 cases in conducting compounds, twice the area moved the lowest segregation energy by 0.03 eV on average (3% of the mean size, and at most 0.05 eV), and the change in the work of separation by 0.02 eV on average (2% of the mean size, and at most 0.03 eV). Harder searches on other potentials found a form over 0.05 eV lower, in the bulk or at the boundary, in 1 of 20 random cases, and on the faces in 1 of 20. The wider cells were of NiAl, RuAl and TiN, the searches were in those, ZrN and TaN, and neither had a silicide or an antisite.", "lab_check": "Too few measurements could be compared to pass or fail our segregation energies in conducting compounds. Against the only one, a loosely measured free energy in NiAl, r²SCAN bound the guest too strongly, by 438% of the measured size.", "clean_boundary": {"method": "r²SCAN", "crystal": "MnP type", "disorientation_deg": 66.63, "energy_J_m2": 0.647, "excess_volume_A": -0.05, "work_of_separation_J_m2": 3.24, "roomiest_hole_radius_A": 1.94, "roomiest_hole_radius_in_the_bulk_A": 1.93, "repeat_in_coincidence_cells": 1, "found_by": "A search of 999 trials on interatomic potentials, ranked by the learned PET-MAD, varied the grains' slide, the boundary's number of atoms and its repeat, at the crystal's composition. r²SCAN relaxed the lowest candidates, and this is the lowest of those that ended soundly, or the simplest that ties with it."}, "in_the_perfect_crystal": [{"form": "in place of Ni", "r²SCAN": {"site_without_the_guest": {"neighbours": "6 Si at a mean 2.34 Å and 4 Ni at a mean 2.67 Å", "Voronoi_volume_A3": 11.5}, "guest_to_neighbours_A": {"Si": [2.41, 2.47, 2.47, 2.52, 2.52, 2.57], "Ni": [2.66, 2.67, 2.7, 2.7, 3.33, 3.33]}, "guest_Voronoi_volume_A3": 13.2, "largest_move_of_the_host_A": 0.18, "guest_Bader_charge_e": -0.46}}], "at_the_boundary": [{"form": "in place of Ni, 1.3 Å from the plane (the roomiest site)", "such_places_per_nm2": 5.88, "r²SCAN": {"site_without_the_guest": {"neighbours": "6 Si at a mean 2.39 Å and 5 Ni at a mean 2.69 Å", "Voronoi_volume_A3": 11.8}, "guest_to_neighbours_A": {"Si": [2.44, 2.45, 2.48, 2.56, 2.58, 2.89], "Ni": [2.66, 2.71, 2.72, 2.73, 2.76]}, "guest_Voronoi_volume_A3": 13.5, "largest_move_of_the_host_A": 0.23, "guest_Bader_charge_e": -0.35, "segregation_energy_eV": -0.4}}, {"form": "in place of Ni, 2.7 Å from the plane", "such_places_per_nm2": 5.88, "r²SCAN": {"site_without_the_guest": {"neighbours": "6 Si at a mean 2.34 Å and 5 Ni at a mean 2.81 Å", "Voronoi_volume_A3": 11.6}, "guest_to_neighbours_A": {"Si": [2.4, 2.44, 2.49, 2.52, 2.59, 2.59], "Ni": [2.67, 2.7, 2.72, 2.77, 3.21]}, "guest_Voronoi_volume_A3": 13.4, "largest_move_of_the_host_A": 0.21, "guest_Bader_charge_e": -0.42, "segregation_energy_eV": -0.11}}, {"form": "in place of Ni, 1.3 Å from the plane", "such_places_per_nm2": 5.88, "r²SCAN": {"site_without_the_guest": {"neighbours": "6 Si at a mean 2.38 Å and 5 Ni at a mean 2.66 Å", "Voronoi_volume_A3": 11.4}, "guest_to_neighbours_A": {"Si": [2.41, 2.48, 2.51, 2.51, 2.55, 2.73], "Ni": [2.65, 2.67, 2.68, 2.72, 2.73]}, "guest_Voronoi_volume_A3": 13.0, "largest_move_of_the_host_A": 0.16, "guest_Bader_charge_e": -0.39, "segregation_energy_eV": -0.11}}, {"form": "in place of Ni, 2.9 Å from the plane", "such_places_per_nm2": 5.88, "r²SCAN": {"site_without_the_guest": {"neighbours": "6 Si at a mean 2.34 Å and 5 Ni at a mean 2.79 Å", "Voronoi_volume_A3": 11.5}, "guest_to_neighbours_A": {"Si": [2.42, 2.44, 2.49, 2.53, 2.55, 2.55], "Ni": [2.63, 2.69, 2.69, 2.71, 3.27]}, "guest_Voronoi_volume_A3": 13.2, "largest_move_of_the_host_A": 0.2, "guest_Bader_charge_e": -0.44, "segregation_energy_eV": -0.02}}, {"form": "in place of Ni, on the plane (the tightest site)", "such_places_per_nm2": 5.88, "r²SCAN": {"site_without_the_guest": {"neighbours": "6 Si at a mean 2.32 Å and 5 Ni at a mean 2.78 Å", "Voronoi_volume_A3": 11.2}, "guest_to_neighbours_A": {"Si": [2.43, 2.46, 2.48, 2.51, 2.52, 2.53], "Ni": [2.62, 2.68, 2.69, 2.76, 3.26]}, "guest_Voronoi_volume_A3": 13.0, "largest_move_of_the_host_A": 0.19, "guest_Bader_charge_e": -0.53, "segregation_energy_eV": 0.15}}], "lowest_form": {"segregation_energy_eV": {"r²SCAN": -0.4, "PBEsol": -0.36, "RPBE": -0.37}, "agreement": "The methods agree on the sign. In r²SCAN, PBEsol and RPBE the boundary binds the guest. They span 0.04 eV, or 10% of the largest."}, "cohesion": {"method": "The cell is parted at a cut whose work is within 3% of the least that was found for the clean boundary, by 13 Å of vacuum, with a dipole correction, and relaxed. The change in the work of separation is the guest's energy on the faces less that in its lowest form at the boundary (Rice and Wang's measure), so a positive one strengthens it and a negative one embrittles it. This is ideal brittle parting, with no plasticity, and it matters only as far as the guest gathers there. r²SCAN relaxed 5 of the potential's forms on the faces.", "lab_check": "Too few measurements could be compared to pass or fail our changes to cohesion in conducting compounds. r²SCAN had the right sign for 0 of 2 guests that mechanical tests find to strengthen NiAl's boundaries, or for 2 of 2 with the guest left where the cut finds it. No other compound was checked.", "doubts": ["Some of these results are doubtful; see the notes after them."], "with_the_guest_in_its_lowest_form_on_or_just_under_either_face": {"form": "0.3 Å beyond the outermost plane of a face that ends in Ni and Si, with one Ni site left empty 2.4 Å away", "r²SCAN": {"site_without_the_guest": {"neighbours": "4 Si at a mean 2.18 Å and 3 Ni at a mean 2.67 Å"}, "guest_off_that_site_A": 2.43, "guest_to_neighbours_A": {"Si": [2.52, 2.71, 2.77], "Ni": [2.62, 2.78, 2.82]}, "largest_move_of_the_host_A": 0.48, "guest_Bader_charge_e": 0.04, "change_in_work_function_eV": -0.28, "segregation_energy_eV": -1.93}, "change_in_work_of_separation_eV_per_guest": {"r²SCAN": -1.53, "PBEsol": -1.46, "RPBE": -1.45}, "at_this_coverage": {"r²SCAN": {"J_m2": -0.36, "percent_of_the_clean_work": -11.1}}, "agreement": "The methods agree on the sign. In r²SCAN, PBEsol and RPBE it lowers the work of separation of the boundary. They span 0.08 eV, or 5% of the largest."}, "with_the_guest_left_where_that_cut_finds_it": "the same form", "notes_on_the_results": {"doubts": ["So its faces are metastable, and the value of a guest that disturbs them is unsure by up to about 0.3 eV."]}}, "structure": {"about": "The lowest form at the boundary, relaxed in r²SCAN, in Å, from the guest outwards. The boundary is normal to z.", "cell": [[5.569, 6.108, 0.0], [-5.569, 6.108, 0.0], [0.0, 0.0, 25.082]], "atoms": "Ag 0.00 0.00 0.00; Si -1.59 1.52 1.05; Si 1.36 1.78 -1.00; Si -0.64 -2.36 0.41; Si 2.34 -0.78 -0.66; Si -0.63 -0.44 -2.47; Ni -2.13 -0.82 1.36; Ni 0.66 2.25 1.36; Ni 0.69 -2.13 -1.54; Ni -0.02 0.00 2.73; Ni -2.11 1.00 -1.46; Si 1.34 -1.74 1.88; Si 2.10 0.73 2.33; Ni 0.01 1.80 -2.88; Si -3.37 -0.71 -0.59; Si -1.50 -2.86 -1.94; Ni 3.43 -0.84 1.34; Si -0.65 3.83 0.34; Ni 3.52 1.02 -1.45; Si -0.59 2.25 3.30; Ni 2.74 -2.98 0.00; Si -1.52 3.22 -1.95; Ni -2.79 -2.95 0.01; Si 2.20 1.07 -3.35; Ni -2.79 -1.18 -2.85; Si -1.54 -1.47 3.60; Ni 2.80 -1.18 -2.89; Ni 0.67 -3.93 1.36; Si -3.49 0.69 2.37; Ni 0.69 3.99 -1.55; Ni 0.70 -0.34 -4.31; Si 4.07 1.38 0.93; Si 1.24 -4.44 -0.92; Ni 0.71 -2.15 4.13; Si 1.28 -2.60 -3.78; Ni -2.11 0.81 4.23; Ni -2.76 2.86 2.69; Si 1.27 0.09 4.64; Ni 2.82 2.90 2.65; Si -3.39 1.08 -3.35; Si 1.32 4.43 1.77; Si -0.59 -3.85 3.29; Si -1.52 -1.08 -4.78; Ni 0.01 -4.30 -2.88; Si 1.28 3.50 -3.78; Si -0.58 1.37 -5.15; Ni -2.09 2.77 -4.22; Ni 3.47 0.82 4.21; Si 4.99 -0.41 -2.34; Si 4.02 -1.47 3.59; Ni 0.70 3.96 4.09; Ni -2.09 -3.34 -4.21; Ni 0.01 1.80 5.53; Ni 0.02 6.02 0.01; Si 2.21 2.56 4.99; Ni 5.51 -0.01 2.69; Ni 0.01 -2.48 -5.69; Ni -2.77 0.65 -5.65; Ni 2.80 0.64 -5.65; Si -4.33 0.08 4.64; Ni -2.78 -1.33 5.55; Ni 2.80 -1.33 5.56; Si 4.07 -1.07 -4.77; Si -0.60 -2.04 6.02; Ni -4.87 -0.35 -4.28; Si 2.20 -3.57 5.02; Si -1.51 0.39 6.45; Ni 0.01 3.63 -5.69; Si 1.31 -0.79 -6.58; Ni 0.69 -0.34 6.89; Ni 0.00 -4.30 5.53; Si -0.57 -4.74 -5.15; Si 2.21 2.90 -6.13; Ni 0.70 1.47 -7.05; Si 2.21 -3.21 -6.13; Si -0.59 4.06 6.01; Ni -2.09 -1.51 -7.02; Si 4.06 0.39 6.44; Ni -2.09 2.65 6.95; Si -1.49 0.71 -7.58; Si 1.27 1.93 7.43; Si -4.27 -0.78 -6.57; Ni 3.49 -1.51 -7.02; Ni -2.10 -3.46 6.94; Si 2.21 -1.74 7.82; Ni -4.88 -0.34 6.89; Ni 0.70 -4.64 -7.05; Si -0.56 -2.93 -7.94; Ni 0.00 -0.70 -8.48; Si -0.55 3.18 -7.94; Si 1.27 -4.18 7.44; Si 4.08 0.71 -7.58; Ni 0.01 -2.45 8.31; Si -3.36 -1.74 7.82; Si -0.57 -0.19 8.80; Ni -2.77 0.53 8.36; Ni 2.79 0.53 8.36; Ni 0.01 3.66 8.31; Ni -2.76 2.44 -8.35; Ni 2.81 2.44 -8.35; Si 2.24 -1.39 -8.98; Si 1.30 1.00 -9.27; Si -1.49 2.24 9.24; Si -3.33 -1.39 -8.97; Ni 0.70 1.52 9.69; Ni 0.00 5.40 -8.48; Ni -2.09 -1.61 9.72; Si 4.99 -0.19 8.80; Si -1.49 -3.87 9.24; Ni -2.10 0.36 -9.90; Si -4.26 1.00 -9.27; Ni 0.74 -2.85 -9.87; Ni 0.74 3.26 -9.87; Ni 3.48 -1.61 9.72; Ni 3.47 0.36 -9.90; Si 1.29 -2.37 10.25; Si -1.41 2.54 -10.23; Ni 0.70 -4.59 9.69; Si 2.23 0.11 10.61; Si -0.61 -1.16 -10.79; Si -1.41 -3.57 -10.23; Si 1.28 3.74 10.25; Ni 0.03 -0.63 11.02; Si -3.34 0.11 10.61; Ni 0.04 1.06 -11.20; Ni -2.74 -1.99 -11.21; Ni -2.78 2.34 11.15; Ni 2.79 2.34 11.15; Ni 2.83 -1.99 -11.21; Si -0.54 1.66 11.64; Si -0.61 4.95 -10.79; Si 2.18 1.89 -11.62; Si -1.48 -2.06 11.94; Si -3.39 1.89 -11.62; Si 1.38 -0.52 -12.18; Ni 0.04 -5.05 -11.20; Ni 0.03 5.48 11.02; Si -0.54 -4.45 11.65; Si -1.48 4.05 11.94; Ni -2.04 0.20 -12.54; Ni 0.68 -2.70 -12.51; Si -4.19 -0.52 -12.18; Ni 0.68 3.41 -12.51; Ni 3.53 0.20 -12.54"}, "run_times": ["relaxations with the learned potential PET-MAD, which propose the guest's sites, 3 runs (96 to 144 atoms): 43 to 277 s each on 16 vCPUs (AMD EPYC).", "r²SCAN relaxation, 17 runs (96 to 144 atoms): 98 to 1,359 s each on 8 vCPUs (AMD EPYC).", "r²SCAN single point, with a search for lower electronic states, in the DFT code, 2 runs (96 atoms): 336 to 601 s each on 8 vCPUs (AMD EPYC).", "PBEsol stresses of the perfect crystal, for its lattice, in the DFT code (8 atoms): 54 s on 16 vCPUs (AMD EPYC).", "PBEsol single point, with a search for lower electronic states, in the DFT code, 2 runs (96 atoms): 165 to 265 s each on 8 vCPUs (AMD EPYC).", "RPBE stresses of the perfect crystal, for its lattice, in the DFT code (8 atoms): 49 s on 16 vCPUs (AMD EPYC).", "RPBE single point, with a search for lower electronic states, in the DFT code, 2 runs (96 atoms): 156 to 239 s each on 8 vCPUs (AMD EPYC, Intel Xeon).", "r²SCAN single point, with a search for lower electronic states, in the DFT code, 7 runs (144 atoms): 36 to 63 s each on one H200.", "r²SCAN single point, with a search for lower electronic states, in the DFT code (144 atoms): 37 s on one H100.", "PBEsol single point, with a search for lower electronic states, in the DFT code, 2 runs (144 atoms): 22 to 23 s each on one H100.", "RPBE single point, with a search for lower electronic states, in the DFT code, 3 runs (144 atoms): 23 to 36 s each on one H200.", "RPBE single point, with a search for lower electronic states, in the DFT code (144 atoms): 23 s on one H100.", "r²SCAN single point, with a search for lower electronic states, in the DFT code (144 atoms): 649 s on 16 vCPUs (AMD EPYC).", "PBEsol single point, with a search for lower electronic states, in the DFT code, 2 runs (144 atoms): 25 s each on one H200."]}